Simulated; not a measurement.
{"formula": "Y8PtAu2", "space_group": "C2/m", "property": "electric field gradients and quadrupole couplings", "method": {"name": "r²SCAN", "program": "our DFT code", "known_error": "In our tests on 74 crystals, none a known magnet or with a U, 83 quadrupole couplings lay typically 10% from the measured ones, but small ones can be far off, and in four salts with nearly degenerate d orbitals Fe's Mössbauer splittings were mostly 1.6 to 3 times too large."}, "notes": ["The gradients are for atoms at rest. Vzz is the tensor's principal value of largest size. A coupling is the size of eQVzz/h, for the isotope's tabulated quadrupole moment Q (Stone, IAEA, INDC(NDS)-0833, 2021). A site's number counts its element's sites in the structure's order. The gradients are calculated with harder PAW data than usual, which can change the gradients at elements other than Au by about a tenth.", "Spin–orbit coupling is left out, which can move the gradients at and beside Pt and Au. In our tests it moved some heavy elements' by next to nothing, and Bi's in Bi₂Se₃ by over half.", "The gradient at Pt is what is left of large parts that cancel. In our repeats of gradients over 0.3 × 10²¹ V/m² that passed our other checks, our DFT code's and VASP's sizes differed by over a quarter at 3 of 36 sites of Pd and 12 of 55 of Pt.", "The gradients are those of the magnetic state, whose order, uneven filling of the orbitals or slight distortion can give a site a gradient or an asymmetry that the structure's symmetry forbids. Where it makes a site's atoms differ, the largest is given. An NQR line leaves out the hyperfine field of that order, which would split it."], "caution": "Some of these results are doubtful; see the notes after them.", "values": {"sites": {"Y1": {"Vzz_1e21_V_per_m2": -5.56, "asymmetry": 0.05}, "Y2": {"Vzz_1e21_V_per_m2": -3.48, "asymmetry": 0.16}, "Y3": {"Vzz_1e21_V_per_m2": 2.06, "asymmetry": 0.65}, "Y4": {"Vzz_1e21_V_per_m2": 3.69, "asymmetry": 0.31}}}, "structure": {"cell": {"a": 17.7, "b": 5.118, "c": 6.811, "beta": 104.54}, "sites": [["Y", "4i", 0.0883, 0, 0.4364], ["Y", "4i", 0.1628, 0, 0.97], ["Y", "4i", 0.2948, 0, 0.6747], ["Y", "4i", 0.4677, 0, 0.2126], ["Pt", "2a", 0, 0, 0], ["Au", "4i", 0.3111, 0, 0.2687]], "relaxed_in": "r²SCAN", "starting_structure": "a guess, made by putting other elements into a known structure and scaling its cell"}, "ground_state": {"method": "r²SCAN", "program": "our DFT code", "energy_above_hull_meV_per_atom": 60, "magnetic_order": "ferromagnetic", "kind_of_order_is_decided_in_this_method": false}, "notes_on_the_results": {"notes": ["By Löwdin's projections, Au's d orbitals hold 9.50 electrons, and dxy + dx²−y² − (dxz + dyz)/2 − dz² is 0.00, with z along the axis of Vzz. These counts move charge from anions to cations, so they compare only between sites with like neighbours, and to about 0.03 electron. A positive imbalance makes Vzz more positive, but uneven p orbitals, which aren't counted, often outweigh it.", "At Y1, Y2, Y3, Y4 and Pt, a coarser mesh of k-points may change the gradient by up to a quarter, or by 0.04 × 10²¹ V/m² where it is small.", "The remaining notes are on the crystal's structure and ground state.", "The magnetic order is undecided, since a rougher run with opposed spins, which are slight within the atomic spheres, ended near or below parallel spins and wasn't followed up. DFT often gives a metal weak moments that the real one lacks, so this one's may not be real."]}, "run_times": {"this_property": ["Our DFT code, r²SCAN single point with electric field gradients, 2 runs (11 atoms, spin-polarised, 800 eV cutoff): 3.0 min (320 k-points) and 12 min (800 k-points) on 16 vCPUs (AMD EPYC).", "Our DFT code, r²SCAN single point (11 atoms, 320 k-points, spin-polarised): 79 s on 16 vCPUs (AMD EPYC).", "Together these used 4.3 vCPU-hours."]}}